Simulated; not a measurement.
{"formula": "KYW2O8", "space_group": "C2/c", "property": "large polarons", "method": {"name": "r²SCAN, by Fröhlich's model and Feynman's solution of it, from the band masses, the Born charges and the vibrations at Γ", "program": "dft", "known_error": "In our tests on six simple semiconductors and halides, the electrons' coupling lay within 20% of the value that follows from measurements in five (listed by Devreese, arXiv:cond-mat/0004497) and was half of it in CuCl (whose measured phonon we took from memory), and holes, edges of d or f bands and compounds of Pb, Bi or Po weren't tested."}, "notes": ["Spin–orbit coupling is left out. Where an edge is made of the levels of W, other than s levels, it can change that carrier's mass severalfold, and the other values change with the mass.", "Masses are in electron masses, at the polar phonons' energy from each band edge, and α is the Fröhlich coupling. The model leaves out short-range forces, which can trap a carrier whatever its α.", "Here k is in the reciprocal vectors of the cell that is given.", "The remaining notes are on the crystal's structure and ground state.", "In a wide-gap oxide of Ti, V, Nb, Ta, Mo or W, the gap in r²SCAN is typically 0 to 15% below the measured edge of absorption, by our tests."], "caution": "The crystal's structure or ground state is in some doubt; see the notes after the results.", "structure": {"cell": {"a": 10.662, "b": 10.365, "c": 7.551, "beta": 130.82}, "sites": [["K", "4e", 0, 0.2009, 0.25], ["Y", "4e", 0, 0.7722, 0.25], ["W", "8f", 0.1966, 0.5007, 0.736], ["O", "8f", 0.0236, 0.3919, 0.9707], ["O", "8f", 0.126, 0.0812, 0.6881], ["O", "8f", 0.1912, 0.4245, 0.4435], ["O", "8f", 0.2253, 0.1573, 0.126]], "relaxed_in": "r²SCAN", "starting_structure": "a calculated one from the Materials Project"}, "values": {"electron_frohlich_coupling": 5.35, "electron_polaron_binding_meV": 375, "electron_polaron_mass_m_e": null, "hole_frohlich_coupling": 7.53, "hole_polaron_binding_meV": null, "hole_polaron_mass_m_e": null, "mean_longitudinal_polar_phonon_meV": 65}, "ground_state": {"method": "r²SCAN", "program": "dft", "energy_above_hull_meV_per_atom": 0, "magnetic_order": "none"}, "notes_on_the_results": {"notes": ["ε∞ is 4.02 and ε₀ is 12.7, and 1/ε∞ − 1/ε₀, as a mean over directions, is 0.169. The longitudinal polar modes that screen most lie between 27 and 116 meV. One mean stands for them only roughly.", "Electrons, at a point near k = (0, 0.56, 0): the conductivity mass is 4.2, and α uses ⟨√m⟩² = 4.4. Summed over the polar modes, α is 5.35, and with a mean phonon of 65 meV the length √(ħ/2mω) is 3.7 Å. The polaron is bound by 375 meV, and its mass is 27. With the band's anisotropy, the coupling adds to the polaron's mass, to first order, as α = 6.52 would in a round band. By direction and band, the masses run from about 2.4 to 16 or more, so one mass stands for them only roughly. The polaron's mass counts as no value, since at so strong a coupling it rises steeply with any error in α, and the carrier may trap itself.", "Holes, at the zone-boundary point k = (0, 1, 0): the conductivity mass is 6.4, and α uses ⟨√m⟩² = 8.6. Summed over the polar modes, α is 7.53, and with a mean phonon of 65 meV the length √(ħ/2mω) is 2.6 Å. The polaron is bound by 576 meV, and its mass is 220. With the band's anisotropy, the coupling adds to the polaron's mass, to first order, as α = 9.18 would in a round band. By direction and band, the masses run from about 3.3 to 45 or more, so one mass stands for them only roughly. The polaron's binding and mass count as no value, since so strongly coupled a carrier may well trap itself and hop, which a large polaron's model doesn't describe. Many carriers would lie further from the edge than the band was followed, so the conductivity mass and the polaron's mass are rough. At a point near k = (0, 0.56, 0) the valence bands are within 0.03 eV of this edge, which a parabola with that conductivity mass wouldn't be, so the holes' values are rough.", "Each band within 0.12 eV of an edge is calculated out to 0.4 Å⁻¹ from it, and interpolated smoothly between the calculated directions. The conductivity mass is from the carriers' mean squared speed in those bands, by Boltzmann's weights. Their kT is set to two fifths of the phonons' energy, so that a parabolic band's current would be carried at that energy.", "For the coupling and the range of masses, a band is taken as a parabola in each direction, which understates α and the polaron's mass where it flattens further out. Where it doesn't reach the phonons' energy, the parabola is fitted where it comes nearest to that, and is rough. In the coupling, a split-off band counts by its Boltzmann factor at 300 K, or is left out if it's over 0.04 eV away and flat in some direction. A polaron's mass is the conductivity mass times the factor that Feynman's whole solution gives for the ellipsoid that best fits its band.", "The remaining notes are on the crystal's structure and ground state.", "Learned potentials relaxed some other structures of this formula and put them higher, and DFT didn't calculate them, so one may still be lower."]}, "run_times": {"this_property": ["r²SCAN DFPT Γ-point phonons, permittivity and Born charges with their ground state (24 atoms, 3×3×3 k-mesh, further k-points of its own for the field's response): 42 s on 16 vCPUs (AMD EPYC).", "r²SCAN single point with band energies, 2 runs (24 atoms, 3×3×3 k-mesh): 12 s (bands at 105 k-points) and 22 s (bands at 197 k-points) on 16 vCPUs (AMD EPYC).", "r²SCAN single point with band energies (24 atoms, 3×3×3 k-mesh, bands at 1 k-point): 10 s on 4 vCPUs (AMD EPYC).", "Together these used 21 vCPU-minutes."]}}